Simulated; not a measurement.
{"formula": "Ag2HgIBr3", "space_group": "Cm", "property": "refractive index and optical absorption", "method": {"name": "r²SCAN+rVV10 by independent particles, moved to HSE06's gap, without excitons, local fields, phonons or spin–orbit coupling", "program": "dft", "known_error": "In our tests on 54 crystals with direct gaps over 1.2 eV, it missed the refractive index measured below the gap by 3% on average, while Abbe numbers were about a quarter too high, and absorption near the edge was often only half the measured."}, "notes": ["If p, d or f levels of Hg and I form a band edge, spin–orbit coupling mixes them, which can brighten a weak or forbidden transition, though not one that parity forbids, and can shrink the spread between polarisations.", "The onsets share the error of HSE06's gap. In our tests on 80 compounds of Cu or Ag, HSE06 missed the measured gap by 0.35 eV on average, and was usually too narrow.", "The remaining notes are on the crystal's structure and ground state.", "r²SCAN+rVV10 puts Cu's and Ag's filled d levels too high, so such a compound's gap is typically 1 to 2 eV too narrow, and can close."], "caution": "Some of these results are doubtful; see the notes after them.", "structure": {"cell": {"a": 14.117, "b": 4.303, "c": 7.018, "beta": 112.31}, "sites": [["Ag", "2a", 0, 0, 0], ["Ag", "2a", 0.2569, 0, 0.2447], ["Hg", "2a", 0.5274, 0, 0.547], ["I", "2a", 0.3798, 0, 0.7092], ["Br", "2a", 0.1455, 0, 0.8212], ["Br", "2a", 0.6262, 0, 0.3016], ["Br", "2a", 0.882, 0, 0.2272]], "relaxed_in": "r²SCAN+rVV10", "starting_structure": "a calculated one from the Open Quantum Materials Database"}, "values": {"refractive_index_at_long_wavelengths": 2.32, "electronic_permittivity": 5.36, "refractive_index_at_589_nm": 2.52, "refractive_index_at_589_nm_by_polarisation": {"along b": 2.36, "at 44° from c": 2.4, "at 22° from a": 2.78}, "birefringence_at_long_wavelengths": 0.288, "birefringence_at_589_nm": 0.424, "abbe_number": null, "onset_of_direct_absorption_at_1_per_μm_eV": 2.4, "onset_above_band_gap_eV": 0.63, "onset_of_direct_absorption_at_10_per_μm_eV": 2.85, "direct_absorption_at_589_nm_per_μm": 0.34, "efficiency_of_an_ideal_solar_cell_0.5_μm_thick_by_direct_absorption_percent": 13.0}, "ground_state": {"method": "r²SCAN+rVV10", "program": "dft", "energy_above_hull_meV_per_atom": 21, "magnetic_order": "none"}, "notes_on_the_results": {"notes": ["Every transition is moved up by 0.73 eV, which makes the least direct gap 1.84 eV, as in HSE06. The band gap in HSE06 is 1.77 eV, and without phonons nothing is absorbed between the two.", "The transition across r²SCAN+rVV10's least direct gap, at Γ, is weak: its Kane energy 2|p|²/m is 0.02 eV, as a mean over polarisations. The first transition at that point whose mean Kane energy is 1 eV or more lies 1.32 eV higher.", "Direct absorption that is under 1 per μm, but can still matter in a thick piece, begins at the least direct gap of 1.84 eV.", "Some polarisation reaches 1 per μm at 2.30 eV, and at 2.64 eV all of them do, a spread of 0.34 eV. The first polarisation lies at 3° from a and the last nearly perpendicular to the ab plane, 89° apart.", "Up to 9 eV, the mean ε₂, smoothed by 0.1 eV, has peaks of 3.8 at 4.0 eV, 6.3 at 6.2 eV and 5.5 at 8.4 eV.", "Light of 589 nm lies above the direct gap, so the index there is the real part of a complex one, which we haven't tested and which can change fast with the wavelength. The mean index rises by 0.2140 from 656 to 486 nm, for an Abbe number of 7.1, which doesn't count, since the crystal absorbs at or near those wavelengths.", "Sunlight (AM1.5G) offers 20.4 mA/cm² above the band gap of 1.77 eV, of which a film 500 nm thick on a mirror, with no reflection at its front, absorbs 9.8 by direct transitions. With only the radiative loss of a perfect absorber with that gap, a film's efficiency would be 13.0%.", "Spin–orbit coupling, which is left out, narrows the least direct gap by 0.11 eV, and may move the onsets by as much.", "The remaining notes are on the crystal's structure and ground state.", "The crystal's relaxation moved far from the starting structure.", "The crystal's relaxation began in space group P1 with 7 atoms in the primitive cell, and ended within 0.03 Å of the higher symmetry of space group Cm."]}, "run_times": {"this_property": ["HSE06 single point with band energies (7 atoms, 96 k-points, bands at 3 k-points): 50 s on 16 vCPUs (Intel Xeon).", "r²SCAN+rVV10 single point with independent-particle optics (7 atoms, 96 k-points, 48-point k-mesh for the optics, 84 bands, k·p interpolation between the k-points): 80 s on 4 vCPUs (Intel Xeon).", "r²SCAN+rVV10 single point with independent-particle optics (7 atoms, 96 k-points, 1 k-point for the optics, 12 empty bands): 84 s on 4 vCPUs (Intel Xeon).", "Together these used 24 vCPU-minutes."]}}